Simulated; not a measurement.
{"material": "amorphous Zr₀.₉Al₀.₁O₁.₆₇N₀.₁₉ on GaN", "family": "amorphous insulators on GaN and silicon carbide", "design": {"channel": "GaN", "host": "Zr", "guest": "Al", "share": 0.1, "nitrogen": 0.1}, "what": "one periodic stack of amorphous Zr₀.₉Al₀.₁O₁.₆₇N₀.₁₉ and GaN(0001), with two interfaces", "formula": "Al4Ga120Zr34H18N128O71", "method": "Quenched from the melt with the learned potential PET-MAD, and partly relaxed in r²SCAN with the channel's inner planes held. The barriers use this stack's line-up, HSE06 edges for the channel, and dielectric-dependent PBE0 edges for the vibrating glass. The channel is two mirrored halves, whose backs are capped with hydrogen and face each other across a gap.", "check_against_measurements": {"summary": "Barriers for holes were compared with 18 photoemission values from three groups, mostly of simple oxides on GaN. A change of insulator within one group's values was 0.63 eV off, against 1.03 eV for predicting no change, but among the metal oxides alone it was hardly better than predicting no change. Barriers for electrons failed the same check (1.6 eV off, no better than no change), and oxynitrides, the interface's own dipole and the other properties are unchecked.", "properties": {"barrier for holes": {"bar": "missed, with an error in a change of 0.63 eV, where 0.5 was allowed and predicting no change gives 1.03", "least_change_taken_as_resolved": "0.65 eV"}}, "failed": {"barrier for electrons": "an error in a change of 1.63 eV, against a bar of 0.50 and 1.60 for predicting no change"}}, "known_limit": "Against 12 measured cases on GaN and SiC, ten of this method's conduction edges were within about 0.8 eV, as often high as low. MgO's was about 3 eV too low, and that of an oxide of Al and Ti 1.5 eV too high. So a change in the barrier for electrons between insulators was no better than predicting none.", "caveats": ["By our own rule, a cell is partly crystallised if its cations' strongest Bragg peak is over half a perfect crystal's. Glassy ones have 0.15 to 0.4 of it, and some lie between.", "The hybrid's gaps of these glasses can miss those of real films by about 2 eV either way. Silica's is 9.9 eV against a measured 8.9 (Afanas'ev and Stesmans, 2000), and MgO's barriers on GaN are 2.3 eV for holes and 0.1 for electrons, against a measured 1.2 and 2.8 (Supardan and colleagues, 2019)."], "against_photoemission": "This very pair wasn't compared. In the check's ZrO₂ on GaN, the insulator's conduction edge over the channel's valence edge is 0.32 eV below one group's measured value, and the barrier for holes is 0.75 eV above one group's measured value. Nitrogen moves the valence edge, and this design may miss by another amount.", "quench_ps": 13.8, "partly_crystallised": false, "strongest_bragg_peak_of_the_cations": 0.391, "barriers_ev": {"electrons": 1.049, "holes": 0.619}, "r2scan_gap_at_one_k_point_ev": 1.551, "largest_force_left_ev_angstrom": 0.135, "structure_from_learned_potential": {"lattice_angstrom": [[9.567, 5.524, 0.0], [-9.567, 5.524, 0.0], [0.0, 0.0, 44.67]], "sites_fractional": [["Ga", 0.003, 0.4979, 0.6272], ["Ga", 0.1732, 0.8322, 0.6278], ["Ga", 0.0045, 0.9998, 0.63], ["Ga", 0.1708, 0.3306, 0.6291], ["Ga", 0.34, 0.6632, 0.6263], ["Ga", 0.3384, 0.1636, 0.629], ["Ga", 0.502, 0.4948, 0.6295], ["Ga", 0.6708, 0.8288, 0.6265], ["Ga", 0.5007, 0.9951, 0.6268], ["Ga", 0.6698, 0.3312, 0.6278], ["Ga", 0.8357, 0.6642, 0.6274], ["Ga", 0.8301, 0.1587, 0.6278], ["N", 0.1708, 0.6652, 0.6134], ["N", 0.3358, 0.9979, 0.6136], ["N", 0.1712, 0.1644, 0.6146], ["N", 0.3352, 0.494, 0.6136], ["N", 0.5045, 0.831, 0.6128], ["N", 0.5024, 0.3294, 0.6139], ["N", 0.668, 0.6609, 0.6134], ["N", 0.8382, 0.9968, 0.6135], ["N", 0.6675, 0.1625, 0.6135], ["N", 0.8375, 0.4997, 0.6133], ["N", 0.0047, 0.8328, 0.6148], ["N", 0.0007, 0.3277, 0.6152], ["Ga", 0.1671, 0.6668, 0.5698], ["Ga", 0.3335, 0.0002, 0.5698], ["Ga", 0.1673, 0.1662, 0.5706], ["Ga", 0.3336, 0.4986, 0.57], ["Ga", 0.5006, 0.8332, 0.5695], ["Ga", 0.5001, 0.3329, 0.5703], ["Ga", 0.6664, 0.6653, 0.5699], ["Ga", 0.8344, 0.9996, 0.57], ["Ga", 0.6669, 0.1664, 0.5699], ["Ga", 0.8337, 0.5001, 0.5698], ["Ga", 0.0006, 0.8337, 0.5705], ["Ga", 0.0004, 0.3324, 0.5705], ["N", 0.0, 0.5, 0.5556], ["N", 0.1667, 0.8333, 0.5556], ["N", 0.0, 0.0, 0.5556], ["N", 0.1667, 0.3333, 0.5556], ["N", 0.3333, 0.6667, 0.5556], ["N", 0.3333, 0.1667, 0.5556], ["N", 0.5, 0.5, 0.5556], ["N", 0.6667, 0.8333, 0.5556], ["N", 0.5, 0.0, 0.5556], ["N", 0.6667, 0.3333, 0.5556], ["N", 0.8333, 0.6667, 0.5556], ["N", 0.8333, 0.1667, 0.5556], ["Ga", 0.0, 0.5, 0.5118], ["Ga", 0.1667, 0.8333, 0.5118], ["Ga", 0.0, 0.0, 0.5118], ["Ga", 0.1667, 0.3333, 0.5118], ["Ga", 0.3333, 0.6667, 0.5118], ["Ga", 0.3333, 0.1667, 0.5118], ["Ga", 0.5, 0.5, 0.5118], ["Ga", 0.6667, 0.8333, 0.5118], ["Ga", 0.5, 0.0, 0.5118], ["Ga", 0.6667, 0.3333, 0.5118], ["Ga", 0.8333, 0.6667, 0.5118], ["Ga", 0.8333, 0.1667, 0.5118], ["N", 0.1667, 0.6667, 0.4975], ["N", 0.3333, 1.0, 0.4975], ["N", 0.1667, 0.1667, 0.4975], ["N", 0.3333, 0.5, 0.4975], ["N", 0.5, 0.8333, 0.4975], ["N", 0.5, 0.3333, 0.4975], ["N", 0.6667, 0.6667, 0.4975], ["N", 0.8333, 1.0, 0.4975], ["N", 0.6667, 0.1667, 0.4975], ["N", 0.8333, 0.5, 0.4975], ["N", 0.0, 0.8333, 0.4975], ["N", 1.0, 0.3333, 0.4975], ["Ga", 0.1667, 0.6667, 0.4537], ["Ga", 0.3333, 1.0, 0.4537], ["Ga", 0.1667, 0.1667, 0.4537], ["Ga", 0.3333, 0.5, 0.4537], ["Ga", 0.5, 0.8333, 0.4537], ["Ga", 0.5, 0.3333, 0.4537], ["Ga", 0.6667, 0.6667, 0.4537], ["Ga", 0.8333, 1.0, 0.4537], ["Ga", 0.6667, 0.1667, 0.4537], ["Ga", 0.8333, 0.5, 0.4537], ["Ga", 0.0, 0.8333, 0.4537], ["Ga", 1.0, 0.3333, 0.4537], ["N", 0.0, 0.5, 0.4394], ["N", 0.1667, 0.8333, 0.4394], ["N", 0.0, 0.0, 0.4394], ["N", 0.1667, 0.3333, 0.4394], ["N", 0.3333, 0.6667, 0.4394], ["N", 0.3333, 0.1667, 0.4394], ["N", 0.5, 0.5, 0.4394], ["N", 0.6667, 0.8333, 0.4394], ["N", 0.5, 0.0, 0.4394], ["N", 0.6667, 0.3333, 0.4394], ["N", 0.8333, 0.6667, 0.4394], ["N", 0.8333, 0.1667, 0.4394], ["Ga", 0.0, 0.5, 0.3955], ["Ga", 0.1667, 0.8333, 0.3955], ["Ga", 0.0, 0.0, 0.3955], ["Ga", 0.1667, 0.3333, 0.3955], ["Ga", 0.3333, 0.6667, 0.3955], ["Ga", 0.3333, 0.1667, 0.3955], ["Ga", 0.5, 0.5, 0.3955], ["Ga", 0.6667, 0.8333, 0.3955], ["Ga", 0.5, 0.0, 0.3955], ["Ga", 0.6667, 0.3333, 0.3955], ["Ga", 0.8333, 0.6667, 0.3955], ["Ga", 0.8333, 0.1667, 0.3955], ["N", 0.1667, 0.6667, 0.3812], ["N", 0.3333, 1.0, 0.3812], ["N", 0.1667, 0.1667, 0.3812], ["N", 0.3333, 0.5, 0.3812], ["N", 0.5, 0.8333, 0.3812], ["N", 0.5, 0.3333, 0.3812], ["N", 0.6667, 0.6667, 0.3812], ["N", 0.8333, 1.0, 0.3812], ["N", 0.6667, 0.1667, 0.3812], ["N", 0.8333, 0.5, 0.3812], ["N", 0.0, 0.8333, 0.3812], ["N", 1.0, 0.3333, 0.3812], ["H", 0.3333, 1.0, 0.3584], ["H", 0.1667, 0.1667, 0.3584], ["H", 0.3333, 0.5, 0.3584], ["H", 0.5, 0.8333, 0.3584], ["H", 0.6667, 0.6667, 0.3584], ["H", 0.6667, 0.1667, 0.3584], ["H", 0.8333, 0.5, 0.3584], ["H", 0.0, 0.8333, 0.3584], ["H", 1.0, 0.3333, 0.3584], ["Ga", 0.9999, 0.5016, 0.0027], ["Ga", 0.1642, 0.8352, 0.0014], ["Ga", 0.9966, 0.9971, 0.0022], ["Ga", 0.1648, 0.3325, 0.0005], ["Ga", 0.3284, 0.67, 0.002], ["Ga", 0.3323, 0.1661, 0.0006], ["Ga", 0.5003, 0.5051, 0.9994], ["Ga", 0.6657, 0.8332, 0.9996], ["Ga", 0.501, 0.0043, 0.9989], ["Ga", 0.6666, 0.3392, 0.9992], ["Ga", 0.8348, 0.6707, 0.9966], ["Ga", 0.831, 0.1664, 0.9991], ["N", 0.1646, 0.6671, 0.0167], ["N", 0.3356, 0.0032, 0.0147], ["N", 0.1662, 0.167, 0.0143], ["N", 0.3309, 0.5008, 0.0135], ["N", 0.4993, 0.8366, 0.0138], ["N", 0.4976, 0.3363, 0.0137], ["N", 0.667, 0.6684, 0.014], ["N", 0.8303, 0.001, 0.014], ["N", 0.6684, 0.1723, 0.0136], ["N", 0.8322, 0.5031, 0.0136], ["N", 0.995, 0.8324, 0.0159], ["N", 0.9979, 0.3308, 0.0146], ["Ga", 0.1665, 0.667, 0.0592], ["Ga", 0.3339, 0.0002, 0.0581], ["Ga", 0.1669, 0.1666, 0.0583], ["Ga", 0.3334, 0.5, 0.0579], ["Ga", 0.5005, 0.8344, 0.0578], ["Ga", 0.5, 0.334, 0.0578], ["Ga", 0.6678, 0.6672, 0.0575], ["Ga", 0.8326, 0.0001, 0.058], ["Ga", 0.6672, 0.1677, 0.0576], ["Ga", 0.8328, 0.5012, 0.0576], ["Ga", 0.9987, 0.8321, 0.0585], ["Ga", 0.9994, 0.3325, 0.0583], ["N", 0.0, 0.5, 0.0725], ["N", 0.1667, 0.8333, 0.0725], ["N", 0.0, 0.0, 0.0725], ["N", 0.1667, 0.3333, 0.0725], ["N", 0.3333, 0.6667, 0.0725], ["N", 0.3333, 0.1667, 0.0725], ["N", 0.5, 0.5, 0.0725], ["N", 0.6667, 0.8333, 0.0725], ["N", 0.5, 0.0, 0.0725], ["N", 0.6667, 0.3333, 0.0725], ["N", 0.8333, 0.6667, 0.0725], ["N", 0.8333, 0.1667, 0.0725], ["Ga", 0.0, 0.5, 0.1163], ["Ga", 0.1667, 0.8333, 0.1163], ["Ga", 0.0, 0.0, 0.1163], ["Ga", 0.1667, 0.3333, 0.1163], ["Ga", 0.3333, 0.6667, 0.1163], ["Ga", 0.3333, 0.1667, 0.1163], ["Ga", 0.5, 0.5, 0.1163], ["Ga", 0.6667, 0.8333, 0.1163], ["Ga", 0.5, 0.0, 0.1163], ["Ga", 0.6667, 0.3333, 0.1163], ["Ga", 0.8333, 0.6667, 0.1163], ["Ga", 0.8333, 0.1667, 0.1163], ["N", 0.1667, 0.6667, 0.1306], ["N", 0.3333, 1.0, 0.1306], ["N", 0.1667, 0.1667, 0.1306], ["N", 0.3333, 0.5, 0.1306], ["N", 0.5, 0.8333, 0.1306], ["N", 0.5, 0.3333, 0.1306], ["N", 0.6667, 0.6667, 0.1306], ["N", 0.8333, 1.0, 0.1306], ["N", 0.6667, 0.1667, 0.1306], ["N", 0.8333, 0.5, 0.1306], ["N", 0.0, 0.8333, 0.1306], ["N", 1.0, 0.3333, 0.1306], ["Ga", 0.1667, 0.6667, 0.1744], ["Ga", 0.3333, 1.0, 0.1744], ["Ga", 0.1667, 0.1667, 0.1744], ["Ga", 0.3333, 0.5, 0.1744], ["Ga", 0.5, 0.8333, 0.1744], ["Ga", 0.5, 0.3333, 0.1744], ["Ga", 0.6667, 0.6667, 0.1744], ["Ga", 0.8333, 1.0, 0.1744], ["Ga", 0.6667, 0.1667, 0.1744], ["Ga", 0.8333, 0.5, 0.1744], ["Ga", 0.0, 0.8333, 0.1744], ["Ga", 1.0, 0.3333, 0.1744], ["N", 0.0, 0.5, 0.1888], ["N", 0.1667, 0.8333, 0.1888], ["N", 0.0, 0.0, 0.1888], ["N", 0.1667, 0.3333, 0.1888], ["N", 0.3333, 0.6667, 0.1888], ["N", 0.3333, 0.1667, 0.1888], ["N", 0.5, 0.5, 0.1888], ["N", 0.6667, 0.8333, 0.1888], ["N", 0.5, 0.0, 0.1888], ["N", 0.6667, 0.3333, 0.1888], ["N", 0.8333, 0.6667, 0.1888], ["N", 0.8333, 0.1667, 0.1888], ["Ga", 0.0, 0.5, 0.2326], ["Ga", 0.1667, 0.8333, 0.2326], ["Ga", 0.0, 0.0, 0.2326], ["Ga", 0.1667, 0.3333, 0.2326], ["Ga", 0.3333, 0.6667, 0.2326], ["Ga", 0.3333, 0.1667, 0.2326], ["Ga", 0.5, 0.5, 0.2326], ["Ga", 0.6667, 0.8333, 0.2326], ["Ga", 0.5, 0.0, 0.2326], ["Ga", 0.6667, 0.3333, 0.2326], ["Ga", 0.8333, 0.6667, 0.2326], ["Ga", 0.8333, 0.1667, 0.2326], ["N", 0.1667, 0.6667, 0.2469], ["N", 0.3333, 1.0, 0.2469], ["N", 0.1667, 0.1667, 0.2469], ["N", 0.3333, 0.5, 0.2469], ["N", 0.5, 0.8333, 0.2469], ["N", 0.5, 0.3333, 0.2469], ["N", 0.6667, 0.6667, 0.2469], ["N", 0.8333, 1.0, 0.2469], ["N", 0.6667, 0.1667, 0.2469], ["N", 0.8333, 0.5, 0.2469], ["N", 0.0, 0.8333, 0.2469], ["N", 1.0, 0.3333, 0.2469], ["H", 0.3333, 1.0, 0.2697], ["H", 0.1667, 0.1667, 0.2697], ["H", 0.3333, 0.5, 0.2697], ["H", 0.5, 0.8333, 0.2697], ["H", 0.6667, 0.6667, 0.2697], ["H", 0.6667, 0.1667, 0.2697], ["H", 0.8333, 0.5, 0.2697], ["H", 0.0, 0.8333, 0.2697], ["H", 1.0, 0.3333, 0.2697], ["O", 0.5579, 0.2677, 0.8414], ["Zr", 0.9898, 0.1525, 0.6939], ["Zr", 0.1317, 0.5942, 0.8763], ["Zr", 0.7886, 0.8798, 0.7574], ["Zr", 0.0103, 0.8374, 0.6949], ["O", 0.189, 0.8363, 0.671], ["O", 0.4349, 0.0643, 0.8953], ["O", 0.904, 0.4326, 0.8628], ["O", 0.0263, 0.3404, 0.7819], ["O", 0.0819, 0.6575, 0.8324], ["O", 0.1685, 0.3102, 0.6718], ["Zr", 0.5931, 0.9175, 0.8065], ["O", 0.2933, 0.5825, 0.9031], ["O", 0.7731, 0.6052, 0.8901], ["Zr", 0.553, 0.1908, 0.7982], ["Al", 0.008, 0.8317, 0.9441], ["Zr", 0.448, 0.463, 0.812], ["O", 0.3737, 0.1942, 0.7278], ["O", 0.8576, 0.8192, 0.7215], ["Zr", 0.4641, 0.6763, 0.934], ["O", 0.324, 0.7843, 0.7839], ["O", 0.5307, 0.5823, 0.9013], ["O", 0.734, 0.1091, 0.8917], ["O", 0.3297, 0.17, 0.9572], ["N", 0.628, 0.8703, 0.8485], ["Zr", 0.6581, 0.6425, 0.696], ["O", 0.8608, 0.3187, 0.721], ["O", 0.3104, 0.6737, 0.9598], ["O", 0.8509, 0.1747, 0.9564], ["O", 0.35, 0.5352, 0.7827], ["O", 0.9823, 0.1225, 0.9061], ["Zr", 0.9922, 0.1581, 0.804], ["O", 0.4355, 0.5891, 0.8463], ["Zr", 0.7413, 0.4999, 0.765], ["O", 0.5451, 0.3863, 0.7858], ["N", 0.7083, 0.5154, 0.7218], ["O", 0.1186, 0.8589, 0.7899], ["O", 0.7944, 0.7078, 0.7798], ["O", 0.6694, 0.8211, 0.6679], ["O", 0.8003, 0.9988, 0.7954], ["Zr", 0.6696, 0.5312, 0.9307], ["O", 0.5086, 0.5364, 0.9578], ["Zr", 0.3849, 0.0343, 0.7026], ["Zr", 0.7202, 0.4445, 0.8629], ["Zr", 0.2753, 0.8752, 0.8224], ["N", 0.9693, 0.5853, 0.7757], ["O", 0.8045, 0.4973, 0.8183], ["O", 0.0025, 0.9867, 0.9605], ["Zr", 0.9582, 0.4491, 0.8119], ["O", 0.634, 0.5527, 0.8384], ["N", 0.8331, 0.6799, 0.9539], ["O", 0.2048, 0.9954, 0.8501], ["Zr", 0.1515, 0.1477, 0.9339], ["O", 0.0249, 0.6663, 0.7151], ["O", 0.2128, 0.2545, 0.7865], ["Zr", 0.9299, 0.2453, 0.8724], ["N", 0.0139, 0.0075, 0.6732], ["N", 0.5038, 0.4849, 0.6717], ["O", 0.5521, 0.8537, 0.9098], ["O", 0.1403, 0.4192, 0.8554], ["Zr", 0.5167, 0.9418, 0.8725], ["Zr", 0.6583, 0.7128, 0.8653], ["Al", 0.0014, 0.3369, 0.9446], ["Zr", 0.7624, 0.9933, 0.9248], ["N", 0.147, 0.8163, 0.9612], ["O", 0.5956, 0.7814, 0.7219], ["O", 0.0891, 0.6667, 0.9104], ["O", 0.3362, 0.6558, 0.6672], ["O", 0.874, 0.2396, 0.827], ["O", 0.8408, 0.6741, 0.6701], ["O", 0.6449, 0.3562, 0.9576], ["Zr", 0.8382, 0.4559, 0.6971], ["O", 0.8146, 0.1195, 0.6698], ["O", 0.1761, 0.9325, 0.7288], ["O", 0.0151, 0.3782, 0.9071], ["O", 0.3791, 0.4931, 0.7267], ["O", 0.8029, 0.8683, 0.8968], ["O", 0.5285, 0.049, 0.9584], ["Zr", 0.1969, 0.3925, 0.7557], ["O", 0.0139, 0.1253, 0.848], ["O", 0.352, 0.159, 0.6711], ["O", 0.1457, 0.2228, 0.7276], ["O", 0.5797, 0.0942, 0.7187], ["Zr", 0.497, 0.1766, 0.9347], ["O", 0.3428, 0.3187, 0.8427], ["Zr", 0.2116, 0.0923, 0.7606], ["O", 0.0885, 0.95, 0.9117], ["Zr", 0.1965, 0.6605, 0.6914], ["O", 0.0185, 0.5141, 0.6688], ["O", 0.5856, 0.3394, 0.9002], ["O", 0.3468, 0.8224, 0.721], ["Zr", 0.3494, 0.331, 0.6967], ["O", 0.0281, 0.4933, 0.9617], ["Zr", 0.1428, 0.7364, 0.7555], ["Zr", 0.6408, 0.9603, 0.6932], ["O", 0.7333, 0.3112, 0.7715], ["O", 0.8851, 0.8081, 0.845], ["O", 0.6524, 0.8407, 0.9581], ["Zr", 0.3743, 0.1685, 0.866], ["O", 0.7038, 0.3407, 0.6674], ["O", 0.0015, 0.0149, 0.7705], ["O", 0.802, 0.0538, 0.7289], ["O", 0.1947, 0.5734, 0.7373], ["Al", 0.148, 0.6672, 0.9468], ["Zr", 0.4172, 0.6968, 0.7484], ["Zr", 0.3192, 0.4469, 0.8761], ["O", 0.4942, 0.9808, 0.6685], ["Al", 0.7299, 0.1797, 0.7439], ["O", 0.1395, 0.305, 0.9577], ["Zr", 0.9948, 0.9646, 0.8744], ["Zr", 0.9344, 0.719, 0.81], ["N", 0.4858, 0.0104, 0.8293], ["O", 0.6186, 0.0654, 0.7753], ["O", 0.3109, 0.7891, 0.8618], ["O", 0.285, 0.2467, 0.8977], ["O", 0.3515, 0.0845, 0.7884], ["O", 0.5836, 0.7719, 0.7776]]}, "structure_after_r2scan": {"lattice_angstrom": [[9.567, 5.524, 0.0], [-9.567, 5.524, 0.0], [0.0, 0.0, 44.67]], "sites_fractional": [["Ga", 0.0013, 0.4986, 0.6273], ["Ga", 0.1714, 0.8328, 0.6281], ["Ga", 0.0034, 0.0006, 0.6299], ["Ga", 0.1691, 0.3309, 0.6289], ["Ga", 0.3379, 0.6636, 0.6266], ["Ga", 0.3372, 0.1644, 0.6287], ["Ga", 0.5005, 0.495, 0.6294], ["Ga", 0.6693, 0.8297, 0.6267], ["Ga", 0.499, 0.9956, 0.6269], ["Ga", 0.6683, 0.3317, 0.6276], ["Ga", 0.8335, 0.6643, 0.6278], ["Ga", 0.8292, 0.1595, 0.6276], ["N", 0.1693, 0.6659, 0.6135], ["N", 0.3343, 0.9982, 0.6135], ["N", 0.1702, 0.1653, 0.6143], ["N", 0.3337, 0.4949, 0.6137], ["N", 0.5029, 0.8314, 0.6129], ["N", 0.5014, 0.33, 0.6136], ["N", 0.6669, 0.662, 0.6135], ["N", 0.8368, 0.9974, 0.6134], ["N", 0.6663, 0.163, 0.6135], ["N", 0.8362, 0.5003, 0.6133], ["N", 0.0029, 0.8326, 0.6149], ["N", 0.9996, 0.3287, 0.6151], ["Ga", 0.167, 0.667, 0.57], ["Ga", 0.3334, 0.0002, 0.5699], ["Ga", 0.1672, 0.1664, 0.5706], ["Ga", 0.3335, 0.4988, 0.5702], ["Ga", 0.5005, 0.8332, 0.5696], ["Ga", 0.5, 0.333, 0.5703], ["Ga", 0.6664, 0.6655, 0.5701], ["Ga", 0.8342, 0.9996, 0.57], ["Ga", 0.6667, 0.1664, 0.5699], ["Ga", 0.8336, 0.5004, 0.5699], ["Ga", 0.0004, 0.8336, 0.5706], ["Ga", 0.0003, 0.3326, 0.5705], ["N", 0.0, 0.5, 0.5556], ["N", 0.1667, 0.8333, 0.5556], ["N", 0.0, 0.0, 0.5556], ["N", 0.1667, 0.3333, 0.5556], ["N", 0.3333, 0.6667, 0.5556], ["N", 0.3333, 0.1667, 0.5556], ["N", 0.5, 0.5, 0.5556], ["N", 0.6667, 0.8333, 0.5556], ["N", 0.5, 0.0, 0.5556], ["N", 0.6667, 0.3333, 0.5556], ["N", 0.8333, 0.6667, 0.5556], ["N", 0.8333, 0.1667, 0.5556], ["Ga", 0.0, 0.5, 0.5118], ["Ga", 0.1667, 0.8333, 0.5118], ["Ga", 0.0, 0.0, 0.5118], ["Ga", 0.1667, 0.3333, 0.5118], ["Ga", 0.3333, 0.6667, 0.5118], ["Ga", 0.3333, 0.1667, 0.5118], ["Ga", 0.5, 0.5, 0.5118], ["Ga", 0.6667, 0.8333, 0.5118], ["Ga", 0.5, 0.0, 0.5118], ["Ga", 0.6667, 0.3333, 0.5118], ["Ga", 0.8333, 0.6667, 0.5118], ["Ga", 0.8333, 0.1667, 0.5118], ["N", 0.1667, 0.6667, 0.4975], ["N", 0.3333, 1.0, 0.4975], ["N", 0.1667, 0.1667, 0.4975], ["N", 0.3333, 0.5, 0.4975], ["N", 0.5, 0.8333, 0.4975], ["N", 0.5, 0.3333, 0.4975], ["N", 0.6667, 0.6667, 0.4975], ["N", 0.8333, 1.0, 0.4975], ["N", 0.6667, 0.1667, 0.4975], ["N", 0.8333, 0.5, 0.4975], ["N", 0.0, 0.8333, 0.4975], ["N", 1.0, 0.3333, 0.4975], ["Ga", 0.1667, 0.6667, 0.4537], ["Ga", 0.3333, 1.0, 0.4537], ["Ga", 0.1667, 0.1667, 0.4537], ["Ga", 0.3333, 0.5, 0.4537], ["Ga", 0.5, 0.8333, 0.4537], ["Ga", 0.5, 0.3333, 0.4537], ["Ga", 0.6667, 0.6667, 0.4537], ["Ga", 0.8333, 1.0, 0.4537], ["Ga", 0.6667, 0.1667, 0.4537], ["Ga", 0.8333, 0.5, 0.4537], ["Ga", 0.0, 0.8333, 0.4537], ["Ga", 1.0, 0.3333, 0.4537], ["N", 0.0, 0.5, 0.4394], ["N", 0.1667, 0.8333, 0.4394], ["N", 0.0, 0.0, 0.4394], ["N", 0.1667, 0.3333, 0.4394], ["N", 0.3333, 0.6667, 0.4394], ["N", 0.3333, 0.1667, 0.4394], ["N", 0.5, 0.5, 0.4394], ["N", 0.6667, 0.8333, 0.4394], ["N", 0.5, 0.0, 0.4394], ["N", 0.6667, 0.3333, 0.4394], ["N", 0.8333, 0.6667, 0.4394], ["N", 0.8333, 0.1667, 0.4394], ["Ga", 0.0, 0.5, 0.3955], ["Ga", 0.1667, 0.8333, 0.3955], ["Ga", 0.0, 0.0, 0.3955], ["Ga", 0.1667, 0.3333, 0.3955], ["Ga", 0.3333, 0.6667, 0.3955], ["Ga", 0.3333, 0.1667, 0.3955], ["Ga", 0.5, 0.5, 0.3955], ["Ga", 0.6667, 0.8333, 0.3955], ["Ga", 0.5, 0.0, 0.3955], ["Ga", 0.6667, 0.3333, 0.3955], ["Ga", 0.8333, 0.6667, 0.3955], ["Ga", 0.8333, 0.1667, 0.3955], ["N", 0.1667, 0.6667, 0.3812], ["N", 0.3333, 1.0, 0.3812], ["N", 0.1667, 0.1667, 0.3812], ["N", 0.3333, 0.5, 0.3812], ["N", 0.5, 0.8333, 0.3812], ["N", 0.5, 0.3333, 0.3812], ["N", 0.6667, 0.6667, 0.3812], ["N", 0.8333, 1.0, 0.3812], ["N", 0.6667, 0.1667, 0.3812], ["N", 0.8333, 0.5, 0.3812], ["N", 0.0, 0.8333, 0.3812], ["N", 1.0, 0.3333, 0.3812], ["H", 0.3333, 1.0, 0.3584], ["H", 0.1667, 0.1667, 0.3584], ["H", 0.3333, 0.5, 0.3584], ["H", 0.5, 0.8333, 0.3584], ["H", 0.6667, 0.6667, 0.3584], ["H", 0.6667, 0.1667, 0.3584], ["H", 0.8333, 0.5, 0.3584], ["H", 0.0, 0.8333, 0.3584], ["H", 1.0, 0.3333, 0.3584], ["Ga", 0.9992, 0.5023, 0.0027], ["Ga", 0.1641, 0.8365, 0.0009], ["Ga", 0.9963, 0.9981, 0.0022], ["Ga", 0.1642, 0.3335, 0.0003], ["Ga", 0.3278, 0.6708, 0.0019], ["Ga", 0.3318, 0.1676, 0.0003], ["Ga", 0.5001, 0.5064, 0.9994], ["Ga", 0.665, 0.8343, 0.9993], ["Ga", 0.5007, 0.0058, 0.9987], ["Ga", 0.6658, 0.3401, 0.9992], ["Ga", 0.834, 0.6717, 0.9965], ["Ga", 0.8305, 0.1674, 0.9992], ["N", 0.1643, 0.6682, 0.0165], ["N", 0.3354, 0.0047, 0.0145], ["N", 0.1659, 0.1683, 0.0142], ["N", 0.3305, 0.5018, 0.0135], ["N", 0.4988, 0.8376, 0.0137], ["N", 0.4971, 0.3374, 0.0137], ["N", 0.6667, 0.6698, 0.014], ["N", 0.8299, 0.002, 0.0139], ["N", 0.6681, 0.1734, 0.0136], ["N", 0.8318, 0.5039, 0.0137], ["N", 0.9951, 0.8335, 0.0158], ["N", 0.9977, 0.3318, 0.0146], ["Ga", 0.1665, 0.6672, 0.0591], ["Ga", 0.3339, 0.0004, 0.0579], ["Ga", 0.1669, 0.1668, 0.0582], ["Ga", 0.3333, 0.5001, 0.0578], ["Ga", 0.5004, 0.8346, 0.0577], ["Ga", 0.4997, 0.334, 0.0577], ["Ga", 0.6678, 0.6675, 0.0575], ["Ga", 0.8325, 0.0001, 0.0579], ["Ga", 0.667, 0.1678, 0.0575], ["Ga", 0.8326, 0.5012, 0.0576], ["Ga", 0.9986, 0.8321, 0.0584], ["Ga", 0.9994, 0.3326, 0.0583], ["N", 0.0, 0.5, 0.0725], ["N", 0.1667, 0.8333, 0.0725], ["N", 0.0, 0.0, 0.0725], ["N", 0.1667, 0.3333, 0.0725], ["N", 0.3333, 0.6667, 0.0725], ["N", 0.3333, 0.1667, 0.0725], ["N", 0.5, 0.5, 0.0725], ["N", 0.6667, 0.8333, 0.0725], ["N", 0.5, 0.0, 0.0725], ["N", 0.6667, 0.3333, 0.0725], ["N", 0.8333, 0.6667, 0.0725], ["N", 0.8333, 0.1667, 0.0725], ["Ga", 0.0, 0.5, 0.1163], ["Ga", 0.1667, 0.8333, 0.1163], ["Ga", 0.0, 0.0, 0.1163], ["Ga", 0.1667, 0.3333, 0.1163], ["Ga", 0.3333, 0.6667, 0.1163], ["Ga", 0.3333, 0.1667, 0.1163], ["Ga", 0.5, 0.5, 0.1163], ["Ga", 0.6667, 0.8333, 0.1163], ["Ga", 0.5, 0.0, 0.1163], ["Ga", 0.6667, 0.3333, 0.1163], ["Ga", 0.8333, 0.6667, 0.1163], ["Ga", 0.8333, 0.1667, 0.1163], ["N", 0.1667, 0.6667, 0.1306], ["N", 0.3333, 1.0, 0.1306], ["N", 0.1667, 0.1667, 0.1306], ["N", 0.3333, 0.5, 0.1306], ["N", 0.5, 0.8333, 0.1306], ["N", 0.5, 0.3333, 0.1306], ["N", 0.6667, 0.6667, 0.1306], ["N", 0.8333, 1.0, 0.1306], ["N", 0.6667, 0.1667, 0.1306], ["N", 0.8333, 0.5, 0.1306], ["N", 0.0, 0.8333, 0.1306], ["N", 1.0, 0.3333, 0.1306], ["Ga", 0.1667, 0.6667, 0.1744], ["Ga", 0.3333, 1.0, 0.1744], ["Ga", 0.1667, 0.1667, 0.1744], ["Ga", 0.3333, 0.5, 0.1744], ["Ga", 0.5, 0.8333, 0.1744], ["Ga", 0.5, 0.3333, 0.1744], ["Ga", 0.6667, 0.6667, 0.1744], ["Ga", 0.8333, 1.0, 0.1744], ["Ga", 0.6667, 0.1667, 0.1744], ["Ga", 0.8333, 0.5, 0.1744], ["Ga", 0.0, 0.8333, 0.1744], ["Ga", 1.0, 0.3333, 0.1744], ["N", 0.0, 0.5, 0.1888], ["N", 0.1667, 0.8333, 0.1888], ["N", 0.0, 0.0, 0.1888], ["N", 0.1667, 0.3333, 0.1888], ["N", 0.3333, 0.6667, 0.1888], ["N", 0.3333, 0.1667, 0.1888], ["N", 0.5, 0.5, 0.1888], ["N", 0.6667, 0.8333, 0.1888], ["N", 0.5, 0.0, 0.1888], ["N", 0.6667, 0.3333, 0.1888], ["N", 0.8333, 0.6667, 0.1888], ["N", 0.8333, 0.1667, 0.1888], ["Ga", 0.0, 0.5, 0.2326], ["Ga", 0.1667, 0.8333, 0.2326], ["Ga", 0.0, 0.0, 0.2326], ["Ga", 0.1667, 0.3333, 0.2326], ["Ga", 0.3333, 0.6667, 0.2326], ["Ga", 0.3333, 0.1667, 0.2326], ["Ga", 0.5, 0.5, 0.2326], ["Ga", 0.6667, 0.8333, 0.2326], ["Ga", 0.5, 0.0, 0.2326], ["Ga", 0.6667, 0.3333, 0.2326], ["Ga", 0.8333, 0.6667, 0.2326], ["Ga", 0.8333, 0.1667, 0.2326], ["N", 0.1667, 0.6667, 0.2469], ["N", 0.3333, 1.0, 0.2469], ["N", 0.1667, 0.1667, 0.2469], ["N", 0.3333, 0.5, 0.2469], ["N", 0.5, 0.8333, 0.2469], ["N", 0.5, 0.3333, 0.2469], ["N", 0.6667, 0.6667, 0.2469], ["N", 0.8333, 1.0, 0.2469], ["N", 0.6667, 0.1667, 0.2469], ["N", 0.8333, 0.5, 0.2469], ["N", 0.0, 0.8333, 0.2469], ["N", 1.0, 0.3333, 0.2469], ["H", 0.3333, 1.0, 0.2697], ["H", 0.1667, 0.1667, 0.2697], ["H", 0.3333, 0.5, 0.2697], ["H", 0.5, 0.8333, 0.2697], ["H", 0.6667, 0.6667, 0.2697], ["H", 0.6667, 0.1667, 0.2697], ["H", 0.8333, 0.5, 0.2697], ["H", 0.0, 0.8333, 0.2697], ["H", 1.0, 0.3333, 0.2697], ["O", 0.554, 0.2706, 0.8418], ["Zr", 0.9854, 0.1509, 0.694], ["Zr", 0.1282, 0.5971, 0.8762], ["Zr", 0.7862, 0.8847, 0.7581], ["Zr", 0.0017, 0.8366, 0.6951], ["O", 0.1826, 0.8377, 0.671], ["O", 0.4305, 0.0679, 0.8952], ["O", 0.9009, 0.4364, 0.8626], ["O", 0.029, 0.3508, 0.7822], ["O", 0.0778, 0.663, 0.8323], ["O", 0.1637, 0.3088, 0.6714], ["Zr", 0.5923, 0.9251, 0.807], ["O", 0.2894, 0.5849, 0.9031], ["O", 0.7685, 0.6078, 0.8902], ["Zr", 0.5467, 0.1943, 0.7982], ["Al", 0.0066, 0.8319, 0.9437], ["Zr", 0.4407, 0.4651, 0.8122], ["O", 0.3662, 0.1922, 0.7274], ["O", 0.8508, 0.8267, 0.7209], ["Zr", 0.4614, 0.6783, 0.9338], ["O", 0.3165, 0.7861, 0.7835], ["O", 0.5253, 0.5824, 0.9014], ["O", 0.7298, 0.1122, 0.8918], ["O", 0.3276, 0.1721, 0.9571], ["N", 0.6223, 0.8723, 0.8487], ["Zr", 0.6457, 0.644, 0.6965], ["O", 0.8495, 0.3232, 0.721], ["O", 0.3077, 0.6734, 0.9599], ["O", 0.8493, 0.1764, 0.9566], ["O", 0.3495, 0.5416, 0.782], ["O", 0.9781, 0.1244, 0.9064], ["Zr", 0.9902, 0.1658, 0.8041], ["O", 0.4278, 0.59, 0.8463], ["Zr", 0.7351, 0.5038, 0.7653], ["O", 0.5404, 0.3906, 0.7863], ["N", 0.6999, 0.5196, 0.7221], ["O", 0.1125, 0.8621, 0.7898], ["O", 0.7912, 0.7136, 0.7797], ["O", 0.6652, 0.8239, 0.668], ["O", 0.7976, 0.0079, 0.7954], ["Zr", 0.6682, 0.5329, 0.9308], ["O", 0.508, 0.5393, 0.9579], ["Zr", 0.3776, 0.0338, 0.7022], ["Zr", 0.716, 0.4477, 0.8626], ["Zr", 0.2693, 0.8772, 0.8225], ["N", 0.9632, 0.5883, 0.7755], ["O", 0.8007, 0.5026, 0.8182], ["O", 0.0026, 0.9875, 0.9607], ["Zr", 0.9556, 0.4545, 0.8119], ["O", 0.6263, 0.5532, 0.8388], ["N", 0.8324, 0.6813, 0.954], ["O", 0.1982, 0.9968, 0.8499], ["Zr", 0.1476, 0.1478, 0.9338], ["O", 0.0169, 0.666, 0.715], ["O", 0.2116, 0.2607, 0.7863], ["Zr", 0.9249, 0.2487, 0.8725], ["N", 0.009, 0.0069, 0.6728], ["N", 0.4977, 0.4867, 0.6713], ["O", 0.5472, 0.8562, 0.9101], ["O", 0.1364, 0.4213, 0.8557], ["Zr", 0.5109, 0.9437, 0.8729], ["Zr", 0.6523, 0.7149, 0.8653], ["Al", 0.9994, 0.3377, 0.9444], ["Zr", 0.7584, 0.9959, 0.9248], ["N", 0.147, 0.8182, 0.9607], ["O", 0.5845, 0.784, 0.7216], ["O", 0.0834, 0.6661, 0.9104], ["O", 0.328, 0.6571, 0.6672], ["O", 0.8709, 0.2451, 0.8268], ["O", 0.8328, 0.6724, 0.6703], ["O", 0.6428, 0.3581, 0.9578], ["Zr", 0.8297, 0.4601, 0.6968], ["O", 0.8131, 0.1223, 0.6694], ["O", 0.1647, 0.9332, 0.7288], ["O", 0.0111, 0.3797, 0.9071], ["O", 0.3758, 0.4908, 0.7263], ["O", 0.797, 0.8701, 0.8968], ["O", 0.5268, 0.051, 0.9583], ["Zr", 0.1969, 0.3973, 0.7551], ["O", 0.0054, 0.1262, 0.8481], ["O", 0.3475, 0.1603, 0.6706], ["O", 0.1405, 0.2241, 0.7275], ["O", 0.5719, 0.0945, 0.7184], ["Zr", 0.4953, 0.1787, 0.9346], ["O", 0.3375, 0.3203, 0.8429], ["Zr", 0.2059, 0.0947, 0.7607], ["O", 0.0829, 0.9501, 0.9113], ["Zr", 0.189, 0.6603, 0.6918], ["O", 0.0116, 0.5157, 0.6687], ["O", 0.586, 0.3432, 0.9008], ["O", 0.3357, 0.8255, 0.7212], ["Zr", 0.3444, 0.3309, 0.6964], ["O", 0.0254, 0.4935, 0.9617], ["Zr", 0.1357, 0.7402, 0.7555], ["Zr", 0.6383, 0.965, 0.6933], ["O", 0.7251, 0.3143, 0.7712], ["O", 0.8763, 0.8099, 0.845], ["O", 0.6501, 0.843, 0.958], ["Zr", 0.3687, 0.1689, 0.8655], ["O", 0.6955, 0.3422, 0.6674], ["O", 0.9972, 0.0203, 0.771], ["O", 0.7965, 0.0577, 0.7287], ["O", 0.1915, 0.5756, 0.7369], ["Al", 0.1454, 0.667, 0.9465], ["Zr", 0.4114, 0.7057, 0.7495], ["Zr", 0.3147, 0.448, 0.8764], ["O", 0.4903, 0.9819, 0.6684], ["Al", 0.7207, 0.1836, 0.7438], ["O", 0.1373, 0.3062, 0.9577], ["Zr", 0.9882, 0.9658, 0.8743], ["Zr", 0.93, 0.7226, 0.8105], ["N", 0.4805, 0.014, 0.8296], ["O", 0.61, 0.0688, 0.775], ["O", 0.306, 0.792, 0.8618], ["O", 0.2799, 0.2456, 0.8977], ["O", 0.3457, 0.0878, 0.7885], ["O", 0.5806, 0.78, 0.7778]]}, "definitions": "The barrier for holes is the channel's valence edge less the insulator's, and that for electrons is the insulator's conduction edge less the channel's. By our own rule, the glass's valence edge passes over one filled level for every 20 anions, which in oxides usually puts it 0.2 to 0.7 eV under the highest, and with nitrogen can put it further. Its conduction edge passes over up to as many empty levels that are spread over fewer than ten atoms.", "run_times": ["r²SCAN and HSE06 on the channel's crystal (4 atoms): 11 s on 16 vCPUs (Intel Xeon).", "melt, quench and vibrations of the glass with PET-MAD, 6 runs (103 atoms): 1,138 to 2,050 s each on 4 vCPUs (AMD EPYC, Intel Xeon).", "r²SCAN relaxation of the glass in the DFT code, 6 runs (103 atoms): 181 to 484 s each on 16 vCPUs (AMD EPYC, Intel Xeon).", "levels of the glass in the DFT code, once with HSE06 and twice with dielectric-dependent PBE0, 6 runs (103 atoms): 314 to 489 s each on 16 vCPUs (Intel Xeon).", "melt and quench of the insulator on the channel with PET-MAD, 10 runs (285 atoms): 748 to 1,606 s each on 16 vCPUs (AMD EPYC, Intel Xeon).", "r²SCAN relaxation of the stack in the DFT code, 10 runs (375 atoms): 506 to 958 s each on 16 vCPUs (Intel Xeon)."]}